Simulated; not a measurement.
{"formula": "LaZn5", "space_group": "P6/mmm", "property": "orbital make-up of the electronic states", "method": {"name": "r²SCAN, with Löwdin's projections of the states", "program": "our DFT code", "known_error": "In our tests on 61 crystals, our DFT code and VASP agreed within 0.05 eV on a centre and 1 point on a share nine times in ten, but another choice of orbitals often changes a share by 10 to 60% of itself, and typically moves a centre by 0.1 eV, or by 0.3 for an early metal's d and 0.7 for a metal's p."}, "notes": ["Our DFT code projects the states on free atoms' orbitals, made orthogonal by Löwdin's method, and our own script averages over energy, so counts and shares are approximate.", "A shell's centre is the mean energy of the middle 80% of its filled states, over all its element's atoms, and its marks are the means around their 10% and 90% points. Its count includes its share of the bonds, so a formally empty shell has one too.", "In our tests against measurement (in arXiv:1505.05245 and arXiv:2007.11150), r²SCAN put the d states of Zn and Cd 1.6 to 3.2 eV too high.", "Energies are from the Fermi level, and states are counted down to −12 eV, or −17 for La 5d and Zn 3d. A shell may have gaps between its marks, so its centre is a mean and needn't be a level. Weight in a distant band can pull a mark far out, and the centre too.", "Densities of states are of both spins, and are converged to about 5%, except beside narrow peaks and in dips. Those at the Fermi level are averaged over about 0.1 eV, so beside a steep edge they take in its tail.", "The d shell of La is wide enough to take in part of the neighbours' states, so its weight in the filled states and at the Fermi level can be too high.", "The f shell of La is empty in the free atom, so its count is mixed in from other states, and its weight in the filled states and at the Fermi level depends much on the projection."], "caution": "Some of these results are doubtful; see the notes after them.", "structure": {"cell": {"a": 5.423, "c": 4.204}, "sites": [["La", "1a", 0, 0, 0], ["Zn", "2c", "1/3", "2/3", 0], ["Zn", "3g", 0.5, 0, 0.5]], "relaxed_in": "r²SCAN", "starting_structure": "a measured one from the Crystallography Open Database"}, "values": {"filled_shells": {"La 5d": {"electrons_per_atom": 3.2, "centre_eV": -2.18, "lower_mark_eV": -6.7, "upper_mark_eV": -0.4}, "La 4f": {"electrons_per_atom": 0.2, "centre_eV": -1.51, "lower_mark_eV": -5.8, "upper_mark_eV": -0.2}, "Zn 3d": {"electrons_per_atom": 10.0, "centre_eV": -7.62, "lower_mark_eV": -8.2, "upper_mark_eV": -7.1}}, "states_at_the_fermi_level_per_eV_per_atom": 0.34, "mean_states_per_eV_per_atom_in_ranges_from_the_fermi_level": {"−1.5 to 0 eV": 0.42, "−0.3 to 0 eV": 0.36, "0 to 0.3 eV": 0.38, "0 to 1.5 eV": 0.37}, "shares_at_the_fermi_level_percent": {"La 5d": 39, "La 4f": 5, "Zn 3d": 2, "the rest": 54}, "states_at_the_fermi_level_per_eV_per_atom_of_its_element": {"La 5d": 0.81, "La 4f": 0.11, "Zn 3d": 0.007}}, "ground_state": {"method": "r²SCAN", "program": "our DFT code", "energy_above_hull_meV_per_atom": 1, "magnetic_order": "none"}, "notes_on_the_results": {"notes": ["Within 1.5 eV of the Fermi level the density of states, per eV and atom and averaged over about 0.1 eV, is highest (0.60) at the upper end of that range. Within 1.5 eV of the Fermi level it is lowest (0.25) at +0.70 eV.", "The rest of the states lies in shells that aren't named, such as most elements' outer s, or in no orbital, as between the atoms. At the Fermi level it is so large that the named shells are a poor description. Most metals' empty p shells aren't projected on, so their neighbours' counts and shares take in part of that weight.", "The remaining notes are on the crystal's structure and ground state.", "Learned potentials relaxed some other structures of this formula and put them higher, and DFT didn't calculate them, so one may still be lower."]}, "run_times": {"this_property": ["Our DFT code, r²SCAN single point with density of states (6 atoms, 576 k-points, 3,136-point k-mesh for the density of states): 20 s on 4 vCPUs (AMD EPYC)."]}}